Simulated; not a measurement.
{"formula": "TlCuPO4", "space_group": "C2/c", "property": "band gap and magnetic moments under pressure", "method": {"name": "r²SCAN, from cells of slightly less and more volume with the shape and atoms relaxed, at 0 K", "program": "dft", "known_error": "In our tests of r²SCAN on nine mostly stiff crystals without moments, the gap's dE/d ln V was on average 1.0 eV from the measured one and its dE/dP 7 meV per GPa, though a soft crystal's error per GPa can be many times that, and those tests say nothing of a magnet's slopes."}, "notes": ["The slopes leave out spin–orbit coupling, which can change them.", "The remaining notes are on the crystal's structure and ground state.", "r²SCAN can choose the wrong magnetic order, or give one to a crystal that really has none."], "caution": "Some of these results are doubtful; see the notes after them.", "structure": {"cell": {"a": 6.737, "b": 6.938, "c": 17.953, "beta": 93.55}, "sites": [["Tl", "8f", 0.0076, 0.2056, 0.4378], ["Cu", "8f", 0.2484, 0.0755, 0.7494], ["P", "8f", 0.0299, 0.3259, 0.8538], ["O", "8f", 0.0937, 0.1409, 0.6602], ["O", "8f", 0.0944, 0.4888, 0.1616], ["O", "8f", 0.1252, 0.3314, 0.9322], ["O", "8f", 0.1965, 0.3252, 0.7948]], "relaxed_in": "r²SCAN", "starting_structure": "a calculated one from the Materials Project"}, "values": {"gap_slope_with_pressure_meV_per_GPa": -23.5, "gap_slope_with_log_volume_eV": 0.56, "least_direct_gap_slope_with_log_volume_eV": 0.82, "log_moment_slope_with_log_volume": 0.09, "hydrostatic_bulk_modulus_GPa": 23.9}, "ground_state": {"method": "r²SCAN", "program": "dft", "energy_above_hull_meV_per_atom": 0, "band_gap_eV": 1.66, "band_gap_with_spin_orbit_eV": 1.65, "magnetic_order": "antiferromagnetic"}, "notes_on_the_results": {"notes": ["With 2% less and more volume (steps of 0.02 in ln V), and the shape and atoms relaxed, in the same magnetic order, the pressure changes by +0.54 and −0.42 GPa, which is a bulk modulus of 23.9 GPa. Each 1% of volume changes a by 0.57%, b by −0.14% and c by 0.58%, and the angles too.", "The r²SCAN gap changes by −14 meV when squeezed and by +8 meV when stretched, so dE/d ln V is 0.56 eV and dE/dP is −23.5 meV per GPa. The two sides differ, so that slope is rough.", "The least direct gap changes by −20 meV when squeezed and by +13 meV when stretched, so its dE/d ln V is 0.82 eV and its dE/dP is −34.2 meV per GPa.", "The integral of the spin density's size, which is 0.14 μB per atom, changes by −0.18% when squeezed and by +0.17% when stretched, so d ln m/d ln V is 0.09.", "A slope of under 1 eV in the volume is within the method's error, so even its sign is unsure.", "The remaining notes are on the crystal's structure and ground state.", "Without a U, the gap in r²SCAN of a compound with moments on an open d shell can be several times too narrow."]}, "run_times": {"this_property": ["r²SCAN relaxation in a fixed cell, 9 runs (28 atoms, 96 k-points, spin-polarised): from 50 s (1 step) to 2.5 min (6 steps) on 16 vCPUs (AMD EPYC), summing to 16 min.", "r²SCAN single point with band energies, 3 runs (28 atoms, 96 k-points, spin-polarised): from 49 s (bands at 39 k-points) to 53 s (bands at 37 k-points) on 16 vCPUs (AMD EPYC), summing to 2.5 min.", "Together these used 4.9 vCPU-hours."]}}